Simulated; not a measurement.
{"formula": "Sr2ZnMoO6", "space_group": "Fm-3m", "property": "infrared spectrum", "method": {"name": "r²SCAN, from the harmonic vibrations at Γ and the Born charges", "program": "dft", "known_error": "In our tests of r²SCAN on 200 measured infrared and Raman lines of 41 crystals, half of the frequencies were within 1.6% and nine in ten within 7%, soft ones worst, but no intensity was compared with a measurement."}, "notes": ["By symmetry, the optical modes are A1g + Eg + 2T2g, seen in Raman spectra alone; 4T1u, seen in infrared spectra alone; and T1g + T2u, seen in neither.", "Only a few kinds of bond are examined in naming a mode's motion, so it may also stretch others.", "The lines are at their harmonic, transverse frequencies, and a negative one is imaginary. Stability away from Γ wasn't calculated. Intensities are areas, averaged over directions and for a mole of the formula as it's written. A relative one has the largest as 100, and is null where symmetry forbids the line. Only the main shares of the kinetic energy are given.", "The remaining notes are on the crystal's structure and ground state.", "A real form can lie above another if it is made at high pressure or temperature. DFT can also misrank two forms, as r²SCAN puts rutile above anatase, and hcp Co above bcc.", "The gap in r²SCAN is typically 20 to 30% too narrow, by our tests."], "caution": "Some of these results are doubtful; see the notes after them.", "structure": {"cell": {"a": 7.927}, "sites": [["Sr", "8c", 0.25, 0.25, 0.25], ["Zn", "4a", 0, 0, 0], ["Mo", "4b", 0.5, 0.5, 0.5], ["O", "24e", 0.2594, 0, 0]], "relaxed_in": "r²SCAN", "starting_structure": "a calculated one from the Materials Project"}, "values": {"infrared_active_lines": 4, "strongest_line_cm-1": null, "as_calculated_for_the_unstable_structure": {"strongest_line_cm-1": 627, "its_intensity_km_per_mol": 4586, "total_intensity_km_per_mol": 11721, "highest_polar_longitudinal_frequency_cm-1": 773, "lines": [{"frequency_cm-1": -132, "symmetry": "T1g", "relative_intensity": null, "raman_active": false, "kinetic_energy": "O 100%"}, {"frequency_cm-1": 101, "symmetry": "T1u", "relative_intensity": 55, "raman_active": false, "kinetic_energy": "Sr 53%, O 38%"}, {"frequency_cm-1": 117, "symmetry": "T2g", "relative_intensity": null, "raman_active": true, "kinetic_energy": "Sr 99%"}, {"frequency_cm-1": 183, "symmetry": "T1u", "relative_intensity": 56, "raman_active": false, "kinetic_energy": "Zn 71%, O 23%"}, {"frequency_cm-1": 184, "symmetry": "T2u", "relative_intensity": null, "raman_active": false, "kinetic_energy": "O 100%"}, {"frequency_cm-1": 318, "symmetry": "T1u", "relative_intensity": 44, "raman_active": false, "kinetic_energy": "Mo 63%, O 23%"}, {"frequency_cm-1": 431, "symmetry": "T2g", "relative_intensity": null, "raman_active": true, "kinetic_energy": "O 99%"}, {"frequency_cm-1": 552, "symmetry": "Eg", "relative_intensity": null, "raman_active": true, "kinetic_energy": "O 100%", "motion": "stretches Mo–O"}, {"frequency_cm-1": 627, "symmetry": "T1u", "relative_intensity": 100, "raman_active": false, "kinetic_energy": "O 94%", "motion": "stretches Mo–O"}, {"frequency_cm-1": 841, "symmetry": "A1g", "relative_intensity": null, "raman_active": true, "kinetic_energy": "O 100%", "motion": "stretches Mo–O"}]}}, "ground_state": {"method": "r²SCAN", "program": "dft", "energy_above_hull_meV_per_atom": 13, "magnetic_order": "none"}, "notes_on_the_results": {"notes": ["No line or strength counts as a value, since the structure is unstable.", "The Born charges, as means over directions and each element's atoms, are 2.58 for Sr, 3.20 for Zn, 7.52 for Mo and −2.65 for O. A line's dipole needn't follow from the mean Born charges, since their principal values run from −4.25 to −1.84 for O. A flat surface's strongest phonon polariton, at which the permittivity is −1, lies at 743 cm⁻¹.", "An imaginary frequency means that in r²SCAN the crystal would distort along that vibration. Moving the atoms along the vibration at 132i cm⁻¹ would lower the space group to I4/m, R-3 or C2/m, or further, depending on how its components are combined.", "The remaining notes are on the crystal's structure and ground state.", "Another structure of this formula, a measured one (COD 1563082) in space group I4/m, lies 11 meV per atom below the crystal."]}, "run_times": {"this_property": ["r²SCAN DFPT Γ-point phonons, permittivity and Born charges with their ground state (10 atoms, 5×5×5 k-mesh, further k-points of its own for the field's response): 17 s on 16 vCPUs (AMD EPYC)."]}}